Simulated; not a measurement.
{"material": "HfOs on GaAs(001)", "family": "metallic compounds on III–V and II–VI semiconductors", "design": {"semiconductor": "GaAs", "face": "(001)", "contact": "HfOs"}, "name": "HfOs on GaAs(001)", "semiconductor": "GaAs", "semiconductor_face": "(001)", "contact": "HfOs", "contact_structure": "relaxed from COD 1523505", "contact_space_group": "Pm-3m", "spin": "none, so any magnetic order is left out", "terminating_element": null, "segregated_element": null, "method": "Periodic cells of alternating semiconductor and contact, each with two interfaces and its own orientation of the contact, which takes the strain. The learned potential PET-MAD chose each cell's endings and arrangement. Our DFT code then relaxed all but the semiconductor's middle in r²SCAN (PAW, 480 eV). A barrier joins r²SCAN's Fermi level to the bulk's HSE06 band edges through the electrostatic potential in that middle, with spin–orbit coupling in the valence edge. It and the interface energy are means of the cell's two interfaces. The interface energy is against the bulk semiconductor and the strained contact, whose strain energy is the learned potential's, at the chemical potentials given, which are in the middle of any range that is left free, and against the pure element for any added atoms. That with no reservoir has each cell at the potentials that favour it least, of those that the two crystals allow. A relaxation has settled once its forces are under 0.12 eV/Å and the next step promises under 0.03 eV, or once they are under 0.35 eV/Å and two steps have gained under 0.03 eV.", "check_against_measurements": {"summary": "This method failed its comparison with measurements on such contacts. Against 47 published barriers of cleanly laid contacts on III–V crystals, nearly all pure metals and two on an antimony-covered face, it was 0.30 eV off (root mean square), and 0.19 eV too low on average. The difference between two contacts on one crystal was 0.22 eV off, which is worse than the 0.17 eV of predicting none, though the difference between two semiconductors under one metal did beat that. These compounds, the ordered alloys and interface energies are unchecked. So these values are this method's, and aren't known to be a real contact's.", "properties": {}}, "notes": ["arsenic's chemical potential is against its layers as r²SCAN relaxed them, which lie much further apart than in grey arsenic", "every interface is clean and at 0 K; the search lets the outer 3 to 4 Å of each crystal mix, which for a reactive metal can take up most or all of the contact, as that may be only 11 Å thick", "the search is short and can miss the lowest arrangement, and the barriers have no image lowering or band bending", "the k-mesh is shifted to leave out the zone's centre, so states at a band's very edge aren't sampled; a negative barrier means that the Fermi level lies in the band, and its size is rough", "VASP supplied the band edges' small steps from the k-mesh to the true extrema, and the spin–orbit shift"], "caution": "Some of these results are doubtful; see the notes after them.", "electron_barrier_eV": 0.36, "hole_barrier_eV": 0.87, "hse06_band_gap_eV": 1.23, "interface_energy_J_per_m2": 1.0, "interface_energy_with_no_reservoir_J_per_m2": 1.87, "values_are": "means over the cells", "cells_without_a_result": 0, "barrier_standard_error_eV": 0.1, "barrier_standard_error_is": "from these cells' scatter", "chemical_potentials_against_the_elements_eV": {"Ga": -0.45, "As": -0.45, "Hf": -0.77, "Os": -0.77}, "cells": [{"contact_face": "(100)", "contact_strains_percent": [-2.3, -2.3], "area_angstrom2": 80.4, "formula": "As47Ga40Hf41Os32", "electron_barrier_eV": 0.46, "hole_barrier_eV": 0.77, "interface_energy_J_per_m2": 0.81, "k_mesh": [4, 4, 1], "largest_force_eV_per_angstrom": 0.076, "relaxation_settled": true, "thickest_mixed_layer_angstrom": 0.6, "contact_atoms": 73, "contact_atoms_over_3.6_angstrom_from_the_semiconductors": 50, "structure_from_the_learned_potential": {"lattice_angstrom": [[4.01, 8.019, 0.0], [-8.019, 4.01, 0.0], [0.617, 0.371, 40.447]], "species": ["Hf", "Hf", "Hf", "Hf", "Hf", "Hf", "Hf", "Hf", "Os", "Os", "Os", "Os", "Os", "Os", "Os", "Os", "Hf", "Hf", "Hf", "Hf", "Hf", "Hf", "Hf", "Hf", "As", "As", "As", "As", "As", "As", "Ga", "Ga", "Ga", "Ga", "Ga", "As", "As", "As", "As", "As", "Ga", "Ga", "Ga", "Ga", "Ga", "As", "As", "As", "As", "As", "Ga", "Ga", "Ga", "Ga", "Ga", "As", "As", "As", "As", "As", "Ga", "Ga", "Ga", "Ga", "Ga", "As", "As", "As", "As", "As", "Ga", "Ga", "Ga", "Ga", "Ga", "As", "As", "As", "As", "As", "Ga", "Ga", "Ga", "Ga", "Ga", "As", "As", "As", "As", "As", "Ga", "Ga", "Ga", "Ga", "Ga", "As", "As", "As", "As", "As", "Ga", "Ga", "Ga", "Ga", "Ga", "Hf", "As", "As", "As", "As", "As", "As", "Hf", "Hf", "Hf", "Hf", "Hf", "Hf", "Hf", "Hf", "Os", "Os", "Os", "Os", "Os", "Os", "Os", "Os", "Hf", "Hf", "Hf", "Hf", "Hf", "Hf", "Hf", "Hf", "Os", "Os", "Os", "Os", "Os", "Os", "Os", "Os", "Hf", "Hf", "Hf", "Hf", "Hf", "Hf", "Hf", "Hf", "Os", "Os", "Os", "Os", "Os", "Os", "Os", "Os"], "cartesian_positions_angstrom": [[0.472, 1.875, -16.857], [-2.541, 10.889, -16.827], [1.47, 8.897, -16.831], [2.468, 5.89, -16.826], [-3.549, 3.89, -16.814], [-0.542, 4.883, -16.812], [-4.53, 6.899, -16.806], [-1.526, 7.884, -16.805], [-1.577, 2.868, -15.176], [-3.522, 8.891, -15.171], [-0.538, 9.884, -15.162], [-5.525, 4.882, -15.162], [0.458, 6.905, -15.14], [1.473, 3.902, -15.139], [3.469, 7.859, -15.126], [-2.532, 5.896, -15.115], [0.426, 1.862, -13.672], [-2.602, 10.798, -13.479], [-3.595, 3.818, -13.486], [2.39, 5.94, -13.464], [-4.51, 7.047, -13.47], [-0.519, 4.773, -13.439], [1.506, 8.913, -13.42], [-1.344, 7.917, -13.399], [-5.664, 4.956, -12.181], [-2.569, 5.87, -12.118], [0.497, 6.467, -11.519], [-0.112, 10.003, -11.485], [-3.914, 9.405, -11.438], [-0.519, 2.563, -11.371], [-6.512, 6.0, -10.02], [-2.018, 9.934, -9.936], [2.247, 6.036, -9.909], [-1.552, 6.029, -9.904], [-2.266, 2.041, -9.833], [-6.098, 4.005, -8.601], [-6.019, 7.975, -8.595], [2.059, 8.03, -8.487], [-1.938, 7.982, -8.49], [-2.027, 4.064, -8.478], [-4.017, 7.974, -7.136], [-4.067, 4.077, -7.126], [0.014, 3.989, -7.096], [0.046, 8.011, -7.061], [-8.0, 4.004, -7.052], [-4.007, 2.037, -5.704], [-4.027, 6.025, -5.666], [-4.012, 9.989, -5.694], [0.011, 2.0, -5.661], [0.008, 5.997, -5.672], [2.005, 6.015, -4.253], [-2.005, 2.005, -4.253], [-2.005, 6.015, -4.253], [-2.005, 10.024, -4.253], [-6.015, 6.015, -4.253], [2.005, 8.019, -2.835], [-2.005, 4.01, -2.835], [-2.005, 8.019, -2.835], [-6.015, 4.01, -2.835], [2.005, 4.01, -2.835], [-4.01, 8.019, -1.418], [4.01, 8.019, -1.418], [0.0, 4.01, -1.418], [0.0, 8.019, -1.418], [-4.01, 4.01, -1.418], [-4.01, 10.024, 0.0], [0.0, 2.005, 0.0], [0.0, 6.015, 0.0], [-4.01, 2.005, 0.0], [-4.01, 6.015, 0.0], [-2.005, 6.015, 1.418], [-2.005, 10.024, 1.418], [-6.015, 6.015, 1.418], [2.005, 6.015, 1.418], [-2.005, 2.005, 1.418], [-2.005, 8.019, 2.835], [-6.015, 4.01, 2.835], [2.005, 4.01, 2.835], [2.005, 8.019, 2.835], [-2.005, 4.01, 2.835], [0.0, 4.01, 4.253], [0.0, 8.019, 4.253], [-4.01, 4.01, 4.253], [-4.01, 8.019, 4.253], [0.0, 0.0, 4.253], [0.018, 6.0, 5.673], [-4.063, 1.997, 5.641], [-3.98, 6.031, 5.689], [-4.036, 10.007, 5.699], [0.011, 2.026, 5.702], [-2.076, 2.047, 7.024], [-1.958, 5.978, 7.093], [-2.032, 9.977, 7.099], [1.983, 6.038, 7.131], [-5.968, 6.013, 7.126], [2.024, 8.095, 8.453], [-6.033, 3.962, 8.49], [-2.096, 3.996, 8.522], [-1.829, 7.952, 8.566], [2.025, 4.062, 8.643], [-0.132, 3.097, 9.641], [0.011, 0.659, 9.69], [-3.78, 7.72, 9.922], [-4.124, 3.97, 9.987], [0.183, 8.306, 10.021], [1.968, 4.351, 11.485], [-4.566, 5.871, 11.538], [-3.963, 2.182, 11.733], [0.906, 6.813, 11.842], [-3.354, 9.093, 11.939], [-0.614, 3.549, 12.008], [-7.884, 4.274, 12.082], [-1.921, 1.318, 13.565], [-2.95, 4.244, 13.627], [-5.943, 3.152, 13.635], [-0.897, 8.266, 13.64], [-6.894, 6.187, 13.716], [3.047, 6.361, 13.731], [-3.912, 7.235, 13.81], [0.046, 5.292, 13.868], [-3.922, 2.244, 15.344], [2.093, 4.256, 15.36], [-1.939, 6.26, 15.367], [-4.928, 5.209, 15.374], [-0.941, 3.228, 15.386], [-2.906, 9.287, 15.388], [0.084, 0.247, 15.414], [1.078, 7.305, 15.417], [-1.924, 1.258, 17.03], [-5.927, 3.242, 17.037], [-2.933, 4.247, 17.036], [-0.916, 8.271, 17.044], [1.09, 2.242, 17.044], [3.088, 6.266, 17.053], [-3.927, 7.262, 17.057], [0.078, 5.254, 17.074], [0.083, 0.243, 18.691], [-2.926, 9.263, 18.689], [-3.927, 2.247, 18.688], [1.084, 7.262, 18.693], [2.088, 4.252, 18.684], [-4.929, 5.252, 18.689], [-1.925, 6.257, 18.683], [-0.921, 3.249, 18.689], [3.089, 6.259, 20.336], [-3.925, 7.262, 20.34], [-0.918, 8.262, 20.339], [0.082, 5.255, 20.342], [1.088, 2.248, 20.33], [-5.932, 3.248, 20.334], [-2.926, 4.255, 20.337], [-1.922, 1.248, 20.331], [0.082, 0.24, 21.988], [-2.924, 9.262, 21.983], [-3.927, 2.246, 21.983], [1.084, 7.256, 21.986], [2.089, 4.252, 21.989], [-4.928, 5.255, 21.987], [-1.922, 6.257, 21.988], [-0.922, 3.251, 21.982]]}, "structure_relaxed_in_r2scan": {"lattice_angstrom": [[4.01, 8.019, 0.0], [-8.019, 4.01, 0.0], [0.593, 0.371, 40.574]], "species": ["Hf", "Hf", "Hf", "Hf", "Hf", "Hf", "Hf", "Hf", "Os", "Os", "Os", "Os", "Os", "Os", "Os", "Os", "Hf", "Hf", "Hf", "Hf", "Hf", "Hf", "Hf", "Hf", "As", "As", "As", "As", "As", "As", "Ga", "Ga", "Ga", "Ga", "Ga", "As", "As", "As", "As", "As", "Ga", "Ga", "Ga", "Ga", "Ga", "As", "As", "As", "As", "As", "Ga", "Ga", "Ga", "Ga", "Ga", "As", "As", "As", "As", "As", "Ga", "Ga", "Ga", "Ga", "Ga", "As", "As", "As", "As", "As", "Ga", "Ga", "Ga", "Ga", "Ga", "As", "As", "As", "As", "As", "Ga", "Ga", "Ga", "Ga", "Ga", "As", "As", "As", "As", "As", "Ga", "Ga", "Ga", "Ga", "Ga", "As", "As", "As", "As", "As", "Ga", "Ga", "Ga", "Ga", "Ga", "Hf", "As", "As", "As", "As", "As", "As", "Hf", "Hf", "Hf", "Hf", "Hf", "Hf", "Hf", "Hf", "Os", "Os", "Os", "Os", "Os", "Os", "Os", "Os", "Hf", "Hf", "Hf", "Hf", "Hf", "Hf", "Hf", "Hf", "Os", "Os", "Os", "Os", "Os", "Os", "Os", "Os", "Hf", "Hf", "Hf", "Hf", "Hf", "Hf", "Hf", "Hf", "Os", "Os", "Os", "Os", "Os", "Os", "Os", "Os"], "cartesian_positions_angstrom": [[0.488, 1.872, -16.906], [-2.512, 10.886, -16.885], [1.484, 8.894, -16.888], [2.492, 5.88, -16.913], [-3.526, 3.878, -16.879], [-0.516, 4.877, -16.886], [-4.52, 6.886, -16.878], [-1.512, 7.882, -16.899], [-1.548, 2.874, -15.239], [-3.496, 8.876, -15.253], [-0.522, 9.88, -15.217], [-5.508, 4.878, -15.214], [0.472, 6.895, -15.259], [1.501, 3.884, -15.222], [3.496, 7.87, -15.218], [-2.518, 5.888, -15.24], [0.403, 1.875, -13.701], [-2.553, 10.797, -13.541], [-3.503, 3.864, -13.552], [2.488, 5.905, -13.633], [-4.43, 6.999, -13.507], [-0.481, 4.847, -13.502], [1.445, 8.858, -13.489], [-1.424, 7.838, -13.533], [-5.676, 4.941, -12.252], [-2.502, 5.855, -11.97], [0.729, 6.665, -11.811], [-0.057, 10.044, -11.495], [-3.983, 9.369, -11.481], [-0.455, 2.653, -11.351], [-6.522, 6.023, -10.012], [-2.043, 9.917, -10.051], [2.133, 6.042, -9.946], [-2.064, 5.972, -9.662], [-2.246, 2.056, -9.861], [-6.083, 3.979, -8.626], [-6.027, 7.998, -8.568], [2.058, 8.04, -8.5], [-1.961, 8.048, -8.449], [-2.061, 3.969, -8.339], [-4.042, 8.022, -7.102], [-4.122, 4.036, -7.068], [0.038, 3.989, -7.057], [0.066, 8.012, -7.066], [-8.001, 4.013, -7.084], [-4.021, 2.011, -5.668], [-4.032, 6.034, -5.662], [-4.014, 10.023, -5.673], [0.016, 1.992, -5.651], [0.007, 6.008, -5.662], [2.005, 6.015, -4.253], [-2.005, 2.005, -4.253], [-2.005, 6.015, -4.253], [-2.005, 10.024, -4.253], [-6.015, 6.015, -4.253], [2.005, 8.019, -2.835], [-2.005, 4.01, -2.835], [-2.005, 8.019, -2.835], [-6.015, 4.01, -2.835], [2.005, 4.01, -2.835], [-4.01, 8.019, -1.418], [4.01, 8.019, -1.418], [0.0, 4.01, -1.418], [0.0, 8.019, -1.418], [-4.01, 4.01, -1.418], [-4.01, 10.024, 0.0], [0.0, 2.005, 0.0], [0.0, 6.015, 0.0], [-4.01, 2.005, 0.0], [-4.01, 6.015, 0.0], [-2.005, 6.015, 1.418], [-2.005, 10.024, 1.418], [-6.015, 6.015, 1.418], [2.005, 6.015, 1.418], [-2.005, 2.005, 1.418], [-2.005, 8.019, 2.835], [-6.015, 4.01, 2.835], [2.005, 4.01, 2.835], [2.005, 8.019, 2.835], [-2.005, 4.01, 2.835], [0.0, 4.01, 4.253], [0.0, 8.019, 4.253], [-4.01, 4.01, 4.253], [-4.01, 8.019, 4.253], [0.0, 0.0, 4.253], [0.02, 6.004, 5.658], [-4.063, 2.001, 5.628], [-3.975, 6.03, 5.671], [-4.038, 10.014, 5.688], [0.016, 2.025, 5.697], [-2.079, 2.049, 7.018], [-1.956, 5.978, 7.077], [-2.029, 9.991, 7.083], [1.978, 6.044, 7.125], [-5.951, 6.013, 7.118], [2.018, 8.1, 8.442], [-6.014, 3.967, 8.483], [-2.095, 4.009, 8.515], [-1.824, 7.967, 8.522], [2.026, 4.057, 8.594], [-0.115, 3.121, 9.632], [0.021, 0.676, 9.682], [-3.78, 7.832, 9.878], [-4.11, 3.968, 9.999], [0.175, 8.306, 10.02], [2.013, 4.305, 11.452], [-4.548, 5.908, 11.524], [-3.94, 2.167, 11.747], [0.81, 6.603, 11.693], [-3.259, 9.036, 12.01], [-0.651, 3.537, 12.021], [-7.932, 4.264, 12.055], [-1.914, 1.3, 13.644], [-2.926, 4.212, 13.623], [-5.933, 3.163, 13.651], [-0.884, 8.26, 13.617], [-6.921, 6.154, 13.738], [3.052, 6.352, 13.736], [-3.907, 7.198, 13.834], [0.055, 5.284, 13.868], [-3.927, 2.247, 15.36], [2.088, 4.244, 15.374], [-1.926, 6.253, 15.378], [-4.931, 5.209, 15.38], [-0.938, 3.227, 15.398], [-2.913, 9.273, 15.38], [0.086, 0.241, 15.434], [1.088, 7.3, 15.404], [-1.928, 1.249, 17.052], [-5.928, 3.235, 17.044], [-2.933, 4.241, 17.039], [-0.917, 8.266, 17.037], [1.088, 2.238, 17.054], [3.087, 6.258, 17.052], [-3.927, 7.256, 17.066], [0.081, 5.25, 17.077], [0.083, 0.237, 18.715], [-2.927, 9.256, 18.707], [-3.928, 2.244, 18.714], [1.08, 7.256, 18.709], [2.088, 4.246, 18.706], [-4.928, 5.247, 18.711], [-1.926, 6.252, 18.704], [-0.921, 3.247, 18.712], [3.089, 6.254, 20.36], [-3.926, 7.255, 20.373], [-0.92, 8.255, 20.362], [0.08, 5.248, 20.371], [1.083, 2.239, 20.365], [-5.932, 3.241, 20.367], [-2.926, 4.247, 20.366], [-1.924, 1.24, 20.368], [0.082, 0.238, 22.024], [-2.927, 9.259, 22.014], [-3.928, 2.244, 22.021], [1.087, 7.251, 22.011], [2.086, 4.245, 22.019], [-4.933, 5.251, 22.027], [-1.926, 6.25, 22.015], [-0.923, 3.244, 22.02]]}}, {"contact_face": "(111)", "contact_strains_percent": [4.9, 0.9], "area_angstrom2": 96.5, "formula": "As54Ga48Hf38Os30", "electron_barrier_eV": 0.26, "hole_barrier_eV": 0.97, "interface_energy_J_per_m2": 1.19, "k_mesh": [4, 2, 1], "largest_force_eV_per_angstrom": 0.104, "relaxation_settled": true, "thickest_mixed_layer_angstrom": 1.5, "contact_atoms": 68, "contact_atoms_over_3.6_angstrom_from_the_semiconductors": 38, "structure_from_the_learned_potential": {"lattice_angstrom": [[-8.019, 0.0, 0.0], [-4.01, -12.029, 0.0], [2.515, 4.562, 36.958]], "species": ["Os", "Os", "Os", "Os", "Os", "Hf", "Hf", "Hf", "Hf", "Hf", "Os", "Os", "Os", "Os", "Os", "As", "Hf", "Hf", "Hf", "Hf", "Hf", "Hf", "As", "As", "As", "As", "As", "Ga", "Ga", "Ga", "Ga", "Ga", "Ga", "As", "As", "As", "As", "As", "As", "Ga", "Ga", "Ga", "Ga", "Ga", "Ga", "As", "As", "As", "As", "As", "As", "Ga", "Ga", "Ga", "Ga", "Ga", "Ga", "As", "As", "As", "As", "As", "As", "Ga", "Ga", "Ga", "Ga", "Ga", "Ga", "As", "As", "As", "As", "As", "As", "Ga", "Ga", "Ga", "Ga", "Ga", "Ga", "As", "As", "As", "As", "As", "As", "Ga", "Ga", "Ga", "Ga", "Ga", "Ga", "As", "As", "As", "As", "As", "As", "Ga", "Ga", "Ga", "Ga", "Ga", "Ga", "As", "As", "As", "As", "As", "As", "Ga", "Ga", "Ga", "Ga", "Ga", "Ga", "As", "As", "As", "As", "Hf", "As", "Hf", "Hf", "As", "Hf", "Hf", "Hf", "Hf", "Os", "Os", "Os", "Os", "Os", "Hf", "Hf", "Hf", "Hf", "Hf", "Os", "Os", "Os", "Os", "Os", "Hf", "Hf", "Hf", "Hf", "Hf", "Os", "Os", "Os", "Os", "Os", "Hf", "Hf", "Hf", "Hf", "Hf", "Os", "Os", "Os", "Os", "Os", "Hf", "Hf", "Hf", "Hf", "Hf"], "cartesian_positions_angstrom": [[-9.559, -8.496, -15.722], [-5.566, -6.107, -15.72], [-5.584, -10.92, -15.676], [-5.552, -1.275, -15.647], [-1.547, -3.691, -15.659], [-2.876, -6.152, -14.912], [-6.883, -8.511, -14.857], [-6.933, -3.582, -14.823], [-10.942, -10.862, -14.831], [-2.893, -1.319, -14.677], [-8.193, -6.143, -13.984], [-8.254, -10.88, -13.953], [-8.26, -1.2, -13.905], [-4.234, -8.522, -13.902], [-4.195, -3.885, -13.864], [-5.95, -5.518, -13.221], [-5.576, -10.935, -13.0], [-5.633, -0.997, -12.979], [-9.596, -8.571, -12.972], [-1.553, -3.865, -12.944], [-3.771, -6.337, -12.007], [-6.616, -7.686, -11.769], [-3.795, -2.461, -11.699], [-7.892, -2.257, -11.612], [-9.037, -6.307, -11.514], [-7.997, -10.167, -11.467], [-4.031, -9.052, -11.422], [-5.879, -2.187, -10.092], [-1.853, -2.08, -10.087], [-10.049, -9.949, -9.966], [-5.994, -9.996, -9.918], [-5.405, -5.956, -9.855], [-2.636, -5.958, -9.522], [-6.023, -0.061, -8.71], [-1.973, -0.054, -8.656], [-6.098, -7.977, -8.524], [-5.968, -4.024, -8.498], [-1.972, -3.92, -8.43], [-10.014, -8.037, -8.41], [-8.04, -12.015, -7.201], [-7.986, -0.04, -7.169], [-4.032, -8.077, -7.072], [-7.984, -4.018, -7.065], [-3.989, -3.933, -7.03], [-8.037, -8.021, -7.016], [-8.01, -6.009, -5.655], [-8.006, -2.001, -5.69], [-4.018, -6.017, -5.695], [-4.016, -1.935, -5.674], [-8.013, -10.06, -5.693], [-4.021, -10.086, -5.693], [-6.015, -10.024, -4.253], [-6.015, -6.015, -4.253], [-10.024, -10.024, -4.253], [-10.024, -6.015, -4.253], [-2.005, -2.005, -4.253], [-6.015, -2.005, -4.253], [-6.015, -8.019, -2.835], [-6.015, -4.01, -2.835], [-10.024, -8.019, -2.835], [-2.005, -4.01, -2.835], [-2.005, 0.0, -2.835], [-6.015, 0.0, -2.835], [-4.01, -12.029, -1.418], [-4.01, -8.019, -1.418], [-8.019, -12.029, -1.418], [-8.019, -8.019, -1.418], [-8.019, -4.01, -1.418], [-4.01, -4.01, -1.418], [-4.01, -10.024, 0.0], [-4.01, -6.015, 0.0], [-8.019, -10.024, 0.0], [-8.019, -6.015, 0.0], [-8.019, -2.005, 0.0], [-4.01, -2.005, 0.0], [-6.015, -2.005, 1.418], [-10.024, -10.024, 1.418], [-2.005, -2.005, 1.418], [-6.015, -10.024, 1.418], [-6.015, -6.015, 1.418], [-2.005, -6.015, 1.418], [-10.024, -12.029, 2.835], [-10.024, -8.019, 2.835], [-6.015, -12.029, 2.835], [-6.015, -8.019, 2.835], [-6.015, -4.01, 2.835], [-2.005, -4.01, 2.835], [-4.01, -4.01, 4.253], [-8.019, -12.029, 4.253], [-8.019, -4.01, 4.253], [-4.01, -12.029, 4.253], [-4.01, -8.019, 4.253], [-8.019, -8.019, 4.253], [-3.973, -1.997, 5.709], [-7.98, -10.028, 5.697], [-8.066, -1.995, 5.7], [-3.932, -10.038, 5.709], [-4.044, -6.016, 5.684], [-8.102, -6.015, 5.605], [-6.139, -5.99, 6.979], [-6.029, -2.062, 7.028], [-5.95, -10.06, 7.075], [-10.032, -5.944, 7.082], [-9.946, -10.079, 7.17], [-2.003, -1.97, 7.231], [-6.0, -7.997, 8.369], [-6.21, -4.049, 8.425], [-9.978, -7.977, 8.551], [-5.821, -0.146, 8.554], [-2.103, -4.029, 8.622], [-5.925, -11.914, 8.672], [-4.04, -7.264, 9.644], [-4.237, -4.574, 9.737], [-7.895, -8.037, 9.889], [-11.752, -11.908, 9.957], [-8.126, -4.025, 10.079], [-4.042, -0.472, 10.276], [-4.497, -9.043, 11.459], [-8.587, -1.748, 11.463], [-8.57, -10.244, 11.465], [-7.255, -6.293, 11.593], [-5.88, -11.361, 11.586], [-4.993, -3.168, 11.678], [-9.957, -7.832, 11.95], [-4.597, -6.164, 12.142], [-2.143, -5.076, 12.563], [-7.299, -3.842, 12.833], [-10.912, -11.107, 12.872], [-3.005, -1.734, 12.922], [-6.893, -8.67, 13.006], [-8.237, -11.257, 13.863], [-8.425, -6.466, 13.913], [-4.255, -8.715, 13.924], [-8.334, -1.44, 13.912], [-4.292, -4.106, 13.953], [-5.665, -1.534, 14.731], [-5.632, -11.164, 14.794], [-9.667, -8.746, 14.884], [-5.677, -6.334, 14.922], [-1.645, -3.923, 14.921], [-7.011, -3.922, 15.679], [-10.989, -11.152, 15.678], [-6.986, -8.753, 15.728], [-2.987, -1.544, 15.696], [-3.001, -6.372, 15.776], [-4.329, -8.746, 16.681], [-8.384, -6.345, 16.676], [-4.342, -3.939, 16.661], [-8.327, -1.505, 16.647], [-8.333, -11.169, 16.612], [-5.707, -6.344, 17.58], [-1.669, -3.926, 17.58], [-5.678, -1.524, 17.509], [-5.676, -11.154, 17.557], [-9.681, -8.77, 17.579], [-11.029, -11.143, 18.475], [-7.03, -8.761, 18.494], [-3.031, -6.351, 18.48], [-7.024, -3.931, 18.47], [-3.014, -1.514, 18.45], [-4.373, -8.763, 19.463], [-8.383, -6.352, 19.425], [-4.366, -3.939, 19.404], [-8.372, -1.522, 19.388], [-8.371, -11.141, 19.424], [-5.688, -1.518, 20.258], [-5.705, -11.152, 20.333], [-9.745, -8.73, 20.325], [-5.711, -6.358, 20.308], [-1.7, -3.941, 20.282]]}, "structure_relaxed_in_r2scan": {"lattice_angstrom": [[-8.019, 0.0, 0.0], [-4.01, -12.029, 0.0], [2.517, 4.504, 36.954]], "species": ["Os", "Os", "Os", "Os", "Os", "Hf", "Hf", "Hf", "Hf", "Hf", "Os", "Os", "Os", "Os", "Os", "As", "Hf", "Hf", "Hf", "Hf", "Hf", "Hf", "As", "As", "As", "As", "As", "Ga", "Ga", "Ga", "Ga", "Ga", "Ga", "As", "As", "As", "As", "As", "As", "Ga", "Ga", "Ga", "Ga", "Ga", "Ga", "As", "As", "As", "As", "As", "As", "Ga", "Ga", "Ga", "Ga", "Ga", "Ga", "As", "As", "As", "As", "As", "As", "Ga", "Ga", "Ga", "Ga", "Ga", "Ga", "As", "As", "As", "As", "As", "As", "Ga", "Ga", "Ga", "Ga", "Ga", "Ga", "As", "As", "As", "As", "As", "As", "Ga", "Ga", "Ga", "Ga", "Ga", "Ga", "As", "As", "As", "As", "As", "As", "Ga", "Ga", "Ga", "Ga", "Ga", "Ga", "As", "As", "As", "As", "As", "As", "Ga", "Ga", "Ga", "Ga", "Ga", "Ga", "As", "As", "As", "As", "Hf", "As", "Hf", "Hf", "As", "Hf", "Hf", "Hf", "Hf", "Os", "Os", "Os", "Os", "Os", "Hf", "Hf", "Hf", "Hf", "Hf", "Os", "Os", "Os", "Os", "Os", "Hf", "Hf", "Hf", "Hf", "Hf", "Os", "Os", "Os", "Os", "Os", "Hf", "Hf", "Hf", "Hf", "Hf", "Os", "Os", "Os", "Os", "Os", "Hf", "Hf", "Hf", "Hf", "Hf"], "cartesian_positions_angstrom": [[-9.555, -8.435, -15.734], [-5.544, -6.055, -15.739], [-5.558, -10.863, -15.691], [-5.53, -1.194, -15.668], [-1.531, -3.658, -15.683], [-2.888, -6.105, -14.873], [-6.87, -8.485, -14.843], [-6.909, -3.483, -14.816], [-10.916, -10.799, -14.806], [-2.863, -1.26, -14.689], [-8.171, -6.126, -14.009], [-8.221, -10.871, -13.95], [-8.226, -1.09, -13.926], [-4.226, -8.479, -13.927], [-4.177, -3.818, -13.919], [-5.926, -5.484, -13.276], [-5.539, -10.904, -12.982], [-5.59, -0.925, -12.957], [-9.601, -8.422, -13.004], [-1.544, -3.856, -12.972], [-3.858, -6.239, -11.918], [-6.596, -7.674, -11.807], [-3.847, -2.565, -11.629], [-7.941, -2.163, -11.63], [-9.032, -6.157, -11.552], [-8.076, -10.165, -11.509], [-3.967, -8.941, -11.448], [-5.919, -2.252, -10.108], [-1.883, -2.047, -10.103], [-10.09, -9.986, -10.023], [-6.006, -9.968, -9.995], [-5.444, -6.017, -9.764], [-2.635, -6.024, -9.48], [-6.032, -0.091, -8.715], [-1.999, -0.01, -8.662], [-6.067, -8.032, -8.461], [-6.002, -4.044, -8.457], [-1.985, -3.927, -8.445], [-10.009, -8.103, -8.396], [-8.053, -12.008, -7.219], [-8.001, -0.056, -7.197], [-4.016, -8.103, -7.033], [-8.016, -4.024, -7.056], [-3.994, -3.931, -7.04], [-8.033, -8.038, -7.007], [-8.018, -6.018, -5.645], [-8.016, -2.001, -5.681], [-4.014, -6.016, -5.685], [-4.012, -1.93, -5.671], [-8.018, -10.07, -5.677], [-4.015, -10.114, -5.673], [-6.015, -10.024, -4.253], [-6.015, -6.015, -4.253], [-10.024, -10.024, -4.253], [-10.024, -6.015, -4.253], [-2.005, -2.005, -4.253], [-6.015, -2.005, -4.253], [-6.015, -8.019, -2.835], [-6.015, -4.01, -2.835], [-10.024, -8.019, -2.835], [-2.005, -4.01, -2.835], [-2.005, 0.0, -2.835], [-6.015, 0.0, -2.835], [-4.01, -12.029, -1.418], [-4.01, -8.019, -1.418], [-8.019, -12.029, -1.418], [-8.019, -8.019, -1.418], [-8.019, -4.01, -1.418], [-4.01, -4.01, -1.418], [-4.01, -10.024, 0.0], [-4.01, -6.015, 0.0], [-8.019, -10.024, 0.0], [-8.019, -6.015, 0.0], [-8.019, -2.005, 0.0], [-4.01, -2.005, 0.0], [-6.015, -2.005, 1.418], [-10.024, -10.024, 1.418], [-2.005, -2.005, 1.418], [-6.015, -10.024, 1.418], [-6.015, -6.015, 1.418], [-2.005, -6.015, 1.418], [-10.024, -12.029, 2.835], [-10.024, -8.019, 2.835], [-6.015, -12.029, 2.835], [-6.015, -8.019, 2.835], [-6.015, -4.01, 2.835], [-2.005, -4.01, 2.835], [-4.01, -4.01, 4.253], [-8.019, -12.029, 4.253], [-8.019, -4.01, 4.253], [-4.01, -12.029, 4.253], [-4.01, -8.019, 4.253], [-8.019, -8.019, 4.253], [-3.988, -1.999, 5.698], [-7.975, -10.026, 5.685], [-8.069, -1.99, 5.696], [-3.92, -10.038, 5.695], [-4.017, -6.012, 5.67], [-8.089, -6.014, 5.604], [-6.11, -5.967, 6.969], [-6.036, -2.046, 7.055], [-5.938, -10.066, 7.069], [-10.015, -5.943, 7.1], [-9.934, -10.071, 7.176], [-2.017, -1.956, 7.223], [-5.96, -7.983, 8.331], [-6.206, -4.043, 8.434], [-9.954, -7.975, 8.554], [-5.821, -0.119, 8.579], [-2.063, -4.004, 8.61], [-5.981, -11.914, 8.666], [-4.022, -7.26, 9.657], [-4.197, -4.547, 9.726], [-7.828, -8.054, 9.872], [-11.823, -11.95, 9.899], [-8.111, -4.013, 10.139], [-4.129, -0.517, 10.396], [-4.464, -9.129, 11.428], [-8.515, -1.676, 11.49], [-8.699, -10.262, 11.649], [-7.257, -6.29, 11.51], [-6.0, -11.295, 11.566], [-4.998, -3.171, 11.669], [-10.01, -7.759, 11.812], [-4.621, -6.162, 12.085], [-2.158, -5.036, 12.497], [-7.243, -3.875, 12.871], [-10.971, -11.174, 12.867], [-3.021, -1.68, 12.927], [-6.943, -8.641, 12.966], [-8.272, -11.377, 13.894], [-8.427, -6.488, 13.864], [-4.328, -8.755, 13.877], [-8.352, -1.472, 13.918], [-4.296, -4.122, 13.956], [-5.677, -1.561, 14.714], [-5.666, -11.16, 14.784], [-9.698, -8.768, 14.776], [-5.68, -6.342, 14.871], [-1.662, -3.923, 14.879], [-7.024, -3.923, 15.676], [-11.008, -11.167, 15.656], [-7.007, -8.75, 15.698], [-2.991, -1.553, 15.708], [-2.999, -6.394, 15.746], [-4.33, -8.752, 16.644], [-8.373, -6.358, 16.629], [-4.342, -3.936, 16.642], [-8.342, -1.515, 16.647], [-8.349, -11.175, 16.594], [-5.693, -6.346, 17.555], [-1.669, -3.944, 17.553], [-5.682, -1.534, 17.511], [-5.68, -11.147, 17.542], [-9.684, -8.774, 17.533], [-11.03, -11.143, 18.461], [-7.03, -8.759, 18.468], [-3.019, -6.355, 18.444], [-7.022, -3.942, 18.458], [-3.016, -1.516, 18.448], [-4.357, -8.762, 19.428], [-8.368, -6.344, 19.393], [-4.357, -3.944, 19.392], [-8.374, -1.53, 19.378], [-8.361, -11.136, 19.42], [-5.693, -1.521, 20.254], [-5.69, -11.139, 20.32], [-9.724, -8.719, 20.304], [-5.694, -6.367, 20.291], [-1.697, -3.954, 20.276]]}}], "notes_on_the_results": {"notes": ["in cells 1 and 2 the two interfaces together are rich in the semiconductor's anions, as the search could choose among a face's endings and add atoms; a real contact with fewer to draw on could have another barrier", "the search could add or remove atoms at the chemical potentials given, as if from a reservoir, and the interface energy includes what that gained; had the two crystals been their only source, with pure elements left over, the same cells would give 1.87 J/m², or less if those elements reacted in turn", "the calculated gap is 0.2 to 0.4 eV narrower than the measured one"]}, "run_times": ["structure search with the learned potential PET-MAD, 2 runs (160 to 170 atoms): 448 to 488 s each on 16 vCPUs (Intel Xeon).", "r²SCAN relaxation in our DFT code, 2 runs (160 to 170 atoms): 731 to 832 s each on 16 vCPUs (AMD EPYC, Intel Xeon).", "r²SCAN single point in our DFT code (160 atoms): 669 s on 60 vCPUs (AMD EPYC).", "r²SCAN single point in our DFT code (170 atoms): 206 s on 60 vCPUs (Intel Xeon)."]}